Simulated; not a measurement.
{"formula": "Y2VNi9", "space_group": "P4/mmm", "property": "electric field gradients and quadrupole couplings", "method": {"name": "r²SCAN", "program": "our DFT code", "known_error": "In our tests on 74 crystals, 83 quadrupole couplings of various elements lay typically 10% from the measured ones, and within 25% four times in five, though small ones can be far off."}, "notes": ["The gradients are for atoms at rest. Vzz is the tensor's principal value of largest size. A coupling is the size of eQVzz/h, for the isotope's tabulated quadrupole moment Q (Stone, IAEA, INDC(NDS)-0833, 2021). A site's number counts its element's sites in the structure's order.", "The gradient at Ni1, Ni2, Ni3 and Ni4 is less sure than the known error says. In our repeats of gradients over 0.3 × 10²¹ V/m² that passed our other checks, our DFT code's and VASP's sizes differed by over a quarter at 17 of 48 sites of Ni and 12 of 44 of Ir, against 4% of all others."], "caution": "Some of these results are doubtful; see the notes after them.", "structure": {"cell": {"a": 3.726, "c": 11.131}, "sites": [["Y", "2g", 0, 0, 0.3261], ["V", "1a", 0, 0, 0], ["Ni", "1c", 0.5, 0.5, 0], ["Ni", "2e", 0, 0.5, 0.5], ["Ni", "2h", 0.5, 0.5, 0.3194], ["Ni", "4i", 0, 0.5, 0.1418]], "relaxed_in": "r²SCAN", "starting_structure": "a guess, made by putting other elements into a known structure and scaling its cell"}, "values": {"sites": {"Y": {"Vzz_1e21_V_per_m2": -0.86, "asymmetry": 0.0}, "V": {"Vzz_1e21_V_per_m2": -1.3, "asymmetry": 0.0, "Vzz_axis": "along c", "isotope": "51V", "quadrupole_coupling_size_MHz": 1.64, "highest_NQR_line_MHz": 0.35}, "Ni1": {"Vzz_1e21_V_per_m2": -3.78, "asymmetry": 0.0, "isotope": "61Ni", "quadrupole_coupling_size_MHz": 14.8, "highest_NQR_line_MHz": 7.4}, "Ni2": {"Vzz_1e21_V_per_m2": -3.31, "asymmetry": 0.08, "isotope": "61Ni", "quadrupole_coupling_size_MHz": 13.0, "highest_NQR_line_MHz": 6.5}, "Ni3": {"Vzz_1e21_V_per_m2": -4.23, "asymmetry": 0.0, "isotope": "61Ni", "quadrupole_coupling_size_MHz": 16.6, "highest_NQR_line_MHz": 8.28}, "Ni4": {"Vzz_1e21_V_per_m2": -3.67, "asymmetry": 0.65, "isotope": "61Ni", "quadrupole_coupling_size_MHz": 14.4, "highest_NQR_line_MHz": 7.67}}}, "ground_state": {"method": "r²SCAN", "program": "our DFT code", "energy_above_hull_meV_per_atom": 136, "magnetic_order": "none"}, "notes_on_the_results": {"notes": ["By Löwdin's projections, V's d orbitals hold 3.94 electrons, and dxy + dx²−y² − (dxz + dyz)/2 − dz² is −0.08, with z along the axis of Vzz. These counts move charge from anions to cations, so they compare only between sites with like neighbours, and to about 0.03 electron. A positive imbalance makes Vzz more positive, but uneven p orbitals, which aren't counted, often outweigh it.", "At Y, Ni1, Ni2, Ni3 and Ni4, a coarser mesh of k-points may change the gradient by up to a quarter, or by 0.04 × 10²¹ V/m² where it is small."]}, "run_times": {"this_property": ["Our DFT code, r²SCAN single point with electric field gradients (12 atoms, 1,152 k-points): 19 s on 16 vCPUs (AMD EPYC).", "Our DFT code, r²SCAN single point with electric field gradients (12 atoms, 588 k-points): 73 s on 4 vCPUs (Intel Xeon).", "Our DFT code, r²SCAN single point (12 atoms, 588 k-points): 92 s on 4 vCPUs (Intel Xeon).", "Together these used 16 vCPU-minutes."]}}